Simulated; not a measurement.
{"formula": "BiSc3(BO3)4", "space_group": "R32", "property": "band gap", "method": {"name": "HSE06, without phonons or spin–orbit coupling, but for the values that name the coupling", "program": "dft", "known_error": "In our tests on 56 compounds of Tl, Pb or Bi, HSE06 without spin–orbit coupling missed the measured gap by 0.5 eV on average, and was usually too wide."}, "notes": ["The change that spin–orbit coupling makes to the gap is from HSE06 made self-consistent with it.", "In our tests on 16 gaps under 4 eV, HSE06 with the coupling was 0.2 eV narrower than measured on average, and it can be 1 eV narrower in an ionic crystal.", "Coordinates of k are in the reciprocal axes of the conventional cell."], "values": {"band_gap_eV": 5.23, "gap_type": "indirect", "valence_top_at": "zone-boundary point k = (0, 1, 0.5)", "conduction_bottom_at": "zone-boundary point k = (0.5, 0.5, 0)", "least_direct_gap_eV": 5.37, "least_direct_gap_at": "zone-boundary point k = (0.5, 0.5, 0)", "band_gap_with_spin_orbit_eV": 4.14, "least_direct_gap_with_spin_orbit_eV": 4.18}, "structure": {"cell": {"a": 9.813, "c": 7.91}, "sites": [["Bi", "3a", 0, 0, 0], ["Sc", "9d", 0.5478, 0, 0], ["B", "3b", 0, 0, 0.5], ["B", "9e", 0.4525, 0, 0.5], ["O", "9e", 0.5921, 0, 0.5], ["O", "9e", 0.8597, 0, 0.5], ["O", "18f", 0.019, 0.2108, 0.179]], "relaxed_in": "r²SCAN", "starting_structure": "a calculated one from the Alexandria database"}, "ground_state": {"method": "r²SCAN", "program": "dft", "energy_above_hull_meV_per_atom": 0, "band_gap_eV": 4.32, "band_gap_with_spin_orbit_eV": 3.28, "magnetic_order": "none"}, "run_times": {"this_property": ["HSE06 single point with band energies, 2 runs (20 atoms, 3×3×3 k-mesh): 19 s (bands at 3 k-points) and 26 s (bands at 4 k-points) on 16 vCPUs (AMD EPYC).", "HSE06+SOC single point with band energies (20 atoms, 3×3×3 k-mesh, bands at 3 k-points): 3.1 min on 16 vCPUs (AMD EPYC).", "Together these used 62 vCPU-minutes."]}}